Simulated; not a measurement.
{"formula": "CdF2", "space_group": "Fm-3m", "property": "sound speeds, the Debye temperature, and rough estimates of the thermal conductivity", "method": {"name": "Christoffel's equation for sound, starting from the crystal as relaxed in revTPSS", "program": "VASP 6.6.1", "run_in": "revTPSS", "by_quantity": ["Debye temperature, longitudinal speed of sound, transverse speed of sound: revTPSS, from the elastic constants"], "in_general": "The elastic constants, from strained cells in the ground state's own method, give the speeds and the Debye temperature. Cahill's model gives the conductivity of a glass, and Slack's formula a rough one for the crystal, with no scattering calculated and the anharmonicity guessed from Poisson's ratio. In our test on 51 measured crystals, with r²SCAN's elastic constants, Slack's was typically off by a factor of 2.6, either way. The ground state's own program gives the stresses. Our own scripts fit the elastic constants to them, and apply the published formulas."}, "structure": {"cell": {"a": 5.419}, "sites": [["Cd", "4a", 0, 0, 0], ["F", "8c", 0.25, 0.25, 0.25]], "relaxed_in": "revTPSS", "starting_structure": "a measured one from the Crystallography Open Database"}, "values": {"longitudinal_sound_speed_of_a_polycrystal_in_km/s": 4.81, "shear_sound_speed_of_a_polycrystal_in_km/s": 2.26, "Debye_mean_of_the_sound_speeds_in_km/s": 2.5, "highest_sound_speed_in_any_direction_in_km/s": 5.29, "lowest_sound_speed_in_any_direction_in_km/s": 1.87, "acoustic_impedance_of_a_polycrystal_in_MRayl": 30.2, "Debye_temperature_from_the_elastic_constants_in_K": 314, "least_lattice_thermal_conductivity_at_300_K_by_Cahill's_model_in_W/(m_K)": 0.84, "lattice_thermal_conductivity_at_300_K_by_Slack's_formula_in_W/(m_K)": 3.6}, "notes_on_the_results": {"notes": ["Sound, from the elastic constants by VASP's revTPSS: in a polycrystal 4.81 km/s lengthwise and 2.26 in shear, from a bulk modulus of 102 GPa, a shear modulus of 32.0 GPa and a density of 6.28 g/cm³. Its acoustic impedance is 30.2 MRayl.", "The three waves' speeds in km/s are 5.29, 1.87 and 1.87 along a. Over all directions they range from 1.87 to 5.29.", "Debye temperature: 314 K, from a mean speed of 2.50 km/s, which is over the single crystal's directions and weights the slowest waves most.", "Cahill's model gives 0.84 W/(m K) at 300 K for the conductivity that its lattice would have as a glass, which is roughly the least that it could have.", "Slack's formula gives 3.6 W/(m K) at 300 K, for 3 atoms in the primitive cell and a Grüneisen parameter of 2.20, which is only guessed from Poisson's ratio, 0.36. No scattering of phonons was calculated."]}, "run_times": {"this_calculation": ["The learned potential PET-OMat, finite-difference Hessian to precondition DFT's relaxation, 2 runs (3 atoms): 8 to 9 s each on 4 vCPUs (Intel Xeon).", "VASP, revTPSS relaxation in a fixed cell for the elastic constants, 2 runs (3 atoms, 432 k-points, 2 steps): 63 to 67 s each on 4 vCPUs (AMD EPYC).", "Together these used 9.8 vCPU-minutes."]}}